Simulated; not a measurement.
{"formula": "La2(CN2)NBr", "space_group": "Cmmm", "property": "spin–orbit splittings at the band edges", "method": {"name": "r²SCAN with spin–orbit coupling", "program": "dft", "known_error": "In our tests on 11 semiconductors with no atom heavier than tellurium, r²SCAN's split-off energies were typically 5% under the measured ones (in Carrier and Wei, arXiv:cond-mat/0403409), while its gaps are usually too narrow, and its spin splittings have had only one test against measurement (Sakano et al., arXiv:1205.3005)."}, "notes": ["The bands, and so the gap, were made self-consistent with spin–orbit coupling, with no atom moved.", "The crystal has an inversion, which with time reversal keeps every level twofold, so no band's spins are split.", "Coordinates of k are in the reciprocal axes of the conventional cell.", "The remaining notes are on the crystal's structure and ground state.", "The gap in r²SCAN is typically 20 to 30% too narrow, by our tests."], "values": {"r²SCAN_gap_without_the_coupling_eV": 2.02, "r²SCAN_gap_with_the_coupling_eV": 2.01, "valence_top_at": "zone-boundary point k = (0, 0, 0.5)", "conduction_bottom_at": "zone-boundary point k = (0, 1, 0)", "valence_spin_splitting_meV": 0, "valence_spin_splitting_coefficient_α_eV_Å": 0, "conduction_spin_splitting_meV": 0, "conduction_spin_splitting_coefficient_α_eV_Å": 0}, "structure": {"cell": {"a": 9.714, "b": 13.653, "c": 3.97}, "sites": [["La", "4g", 0.2165, 0, 0], ["La", "4j", 0, 0.3634, 0.5], ["C", "4e", 0.25, 0.25, 0], ["N", "4h", 0.3463, 0, 0.5], ["N", "8p", 0.1739, 0.3219, 0], ["Br", "4j", 0, 0.1258, 0.5]], "relaxed_in": "r²SCAN", "starting_structure": "a calculated one, made by putting other elements into a structure from the Materials Project or the Crystallography Open Database and relaxing it with the learned potential PET-OMat"}, "ground_state": {"method": "r²SCAN", "program": "dft", "energy_above_hull_meV_per_atom": 0, "magnetic_order": "none"}, "notes_on_the_results": {"notes": ["Without the coupling, neither edge is a threefold level that lies clear of the other bands, so no split-off energy is given."]}, "run_times": {"this_property": ["r²SCAN+SOC single point with band energies (14 atoms, 40 k-points, with a search for the band edges over many further k-points): 34 s on 16 vCPUs (Intel Xeon)."]}}